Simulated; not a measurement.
{"formula": "Cs2SiTeSeS", "space_group": "C2/m", "property": "refractive index and optical absorption", "method": {"name": "r²SCAN+rVV10 by independent particles, moved to HSE06's gap, without excitons, local fields, phonons or spin–orbit coupling", "program": "dft", "known_error": "In our tests on 54 crystals with direct gaps over 1.2 eV, it missed the refractive index measured below the gap by 3% on average, while Abbe numbers were about a quarter too high, and absorption near the edge was often only half the measured."}, "notes": ["If p, d or f levels of Te form a band edge, spin–orbit coupling mixes them, which can brighten a weak or forbidden transition, though not one that parity forbids.", "The onsets share the error of HSE06's gap. In our tests on 150 semiconductors to which it gave 1 to 4 eV, HSE06 missed the measured gap by 0.3 eV on average, and was up to about 1 eV too narrow in ionic ones.", "Coordinates of k are in the reciprocal axes of the conventional cell.", "The remaining notes are on the crystal's structure and ground state.", "The gap in r²SCAN+rVV10 is typically 20 to 30% too narrow, by our tests."], "caution": "Some of these results are doubtful; see the notes after them.", "structure": {"cell": {"a": 14.337, "b": 7.462, "c": 10.427, "beta": 126.07}, "sites": [["Cs", "4i", 0.0716, 0, 0.3494], ["Cs", "4i", 0.2699, 0, 0.1609], ["Si", "4i", 0.3929, 0, 0.8323], ["Te", "4i", 0.4024, 0, 0.6045], ["Se", "4i", 0.2174, 0, 0.7749], ["S", "4g", 0, 0.2827, 0]], "relaxed_in": "r²SCAN+rVV10", "starting_structure": "a calculated one from the Open Quantum Materials Database"}, "values": {"refractive_index_at_long_wavelengths": 2.04, "electronic_permittivity": 4.16, "refractive_index_at_589_nm": 2.13, "refractive_index_at_589_nm_by_polarisation": {"along b": 1.99, "at 50° from a": 2.14, "at 14° from c": 2.26}, "birefringence_at_long_wavelengths": 0.203, "birefringence_at_589_nm": 0.27, "abbe_number": 15, "onset_of_direct_absorption_at_1_per_μm_eV": 3.32, "onset_above_band_gap_eV": 0.31, "onset_of_direct_absorption_at_10_per_μm_eV": 3.91, "direct_absorption_at_589_nm_per_μm": 0, "efficiency_of_an_ideal_solar_cell_0.5_μm_thick_by_direct_absorption_percent": 2.1}, "ground_state": {"method": "r²SCAN+rVV10", "program": "dft", "energy_above_hull_meV_per_atom": 1, "magnetic_order": "none"}, "notes_on_the_results": {"notes": ["Every transition is moved up by 0.54 eV, which makes the least direct gap 3.14 eV, as in HSE06. The band gap in HSE06 is 3.01 eV, and without phonons nothing is absorbed between the two.", "The transition across r²SCAN+rVV10's least direct gap, at a point near k = (0.62, 0, 0.03), is weak: its Kane energy 2|p|²/m is 0.03 eV, as a mean over polarisations. The first transition at that point whose mean Kane energy is 1 eV or more lies 1.32 eV higher.", "The polarisations' onsets lie close together: their spread, from where one reaches 1 per μm to where all do, is 0.08 eV.", "Up to 10 eV, the mean ε₂, smoothed by 0.1 eV, has peaks of 7.8 at 7.4 eV and 6.6 at 8.0 eV.", "Sunlight (AM1.5G) offers 1.8 mA/cm² above the band gap of 3.01 eV, of which a film 500 nm thick on a mirror, with no reflection at its front, absorbs 0.8 by direct transitions. With only the radiative loss of a perfect absorber with that gap, a film's efficiency would be 2.1%.", "Spin–orbit coupling, which is left out, narrows the least direct gap by 0.09 eV, and may move the onsets by as much."]}, "run_times": {"this_property": ["HSE06 single point with band energies (12 atoms, 3×3×3 k-mesh, bands at 7 k-points): 36 s on 16 vCPUs (Intel Xeon).", "r²SCAN+rVV10 single point with independent-particle optics (12 atoms, 45 k-points, 136 bands, k·p interpolation between the k-points): 2.5 min on 4 vCPUs (Intel Xeon).", "r²SCAN+rVV10 single point with independent-particle optics (12 atoms, 45 k-points, 1 k-point for the optics, 31 empty bands): 66 s on 4 vCPUs (Intel Xeon).", "Together these used 24 vCPU-minutes."]}}